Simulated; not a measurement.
{"material": "monolayer GeSe on Ag(111)", "family": "contacts to monolayer semiconductors", "design": {"channel": "GeSe", "contact": "Ag", "face": null}, "system": "monolayer GeSe on Ag(111)", "channel": "GeSe", "contact": "Ag", "contact_structure": "fcc", "contact_face": "(111)", "method": "One unstrained sheet on a slab of the contact, relaxed in r²SCAN+rVV10 by our DFT code, with 0.1 eV of Gaussian smearing, from a structure that the learned potential PET-MAD had chosen and relaxed. The free sheet's HSE06 band edges, with spin–orbit shifts from r²SCAN in VASP, are placed by the electrostatic potential at the sheet's innermost atoms. The values are the cells' weighted mean.", "check_against_measurements": {"summary": "Against published spectra of 18 monolayers on clean conductors (such as those of Bruix et al.), hole barriers were 0.20 eV off (root mean square, and 0.64 at worst), and the change from one channel to another 0.13 eV off, while three monolayer transistors' electron barriers (Xing et al. and Liu et al.) were 0.16 to 0.63 eV under the calculated ones. The change from one contact to another is much less sure: in those spectra it was 0.23 eV off, no better than predicting no change (0.20), and in devices, mostly of thicker flakes that were calculated as one sheet, it was 0.34 eV off against 0.42, a gain that rests on one laboratory's series, with only 5 of 14 large calculated changes measured at half their size or more. One more measured contact gave no result, as its relaxation didn't settle. A later comparison, with one spectrum each of MoSSe, WSSe, PtTe₂, phosphorene, arsenene and PbI₂ (such as that of Sakano et al.), was worse: their hole barriers were 0.38 eV off (0.73 for phosphorene), and a change of channel 0.41 eV, against 0.73 for predicting none. Beyond those, only the dichalcogenides of Mo and W, PtSe₂, InSe and GaSe were compared. The other properties, the metallic compounds and most of the other contacts weren't.", "properties": {"electron barrier": {"bar": "missed, with an error of 0.23 eV in a change of contact in spectra, against 0.20 for predicting no change, though it met the bar in devices and, over all the spectra, for a change of channel", "least_change_taken_as_resolved": "0.45 eV"}, "hole barrier": {"bar": "missed, with an error of 0.23 eV in a change of contact in spectra, against 0.20 for predicting no change, though it met the bar in devices and, over all the spectra, for a change of channel", "least_change_taken_as_resolved": "0.45 eV"}}, "failed": {"a barrier's change between two contacts, against spectra": "an error in a change of 0.23 eV, against a bar of 0.40 and 0.20 for predicting no change, though it beat that against devices"}}, "limits": "This is an ideal, clean and static contact to an undoped sheet, unlike a metal that is evaporated straight onto one. The free sheet's edges are moved rigidly, which leaves out the contact's screening of the gap and the mixing of their states. Barriers read from transistors can be far lower. Only pure Fe, Co and Ni have spin, and no charge density wave is looked for. The sheet can shift one thin slab's work function by up to about 0.3 eV.", "caution": "Some of these results are doubtful; see the notes after them.", "definitions": "The electron barrier is the sheet's conduction edge less the Fermi level, and the hole barrier the Fermi level less its valence edge. The spacing is between the two facing planes of atoms. The work of separation parts the two without letting either relax.", "free_sheet": {"structure": "puckered", "lattice_A": [3.768, 4.628], "ionisation_energy_eV": 5.114, "electron_affinity_eV": 3.244}, "values": {"electron_barrier_eV": 0.836, "hole_barrier_eV": 1.035, "work_function_of_slab_underside_eV": 4.474, "vacuum_level_change_on_adding_sheet_eV": -0.139, "rigid_work_of_separation_J_per_m2": 0.903, "spacing_between_outer_planes_A": 2.716}, "cells": [{"contact_thickness": "4 planes", "contact_strains": [0.0353, -0.0245], "area_A2": 87.2, "weight": 0.5, "values": {"electron_barrier_eV": 0.839, "hole_barrier_eV": 1.032, "work_function_of_slab_underside_eV": 4.482, "vacuum_level_change_on_adding_sheet_eV": -0.141, "rigid_work_of_separation_J_per_m2": 0.899, "spacing_between_outer_planes_A": 2.718}, "largest_force_eV_per_A": 0.008, "structure_from_learned_potential": {"cell_A": [[3.768, 4.628, 0.0], [-11.305, 9.256, 0.0], [0.0, 0.0, 26.482]], "symbols": ["Ge", "Ge", "Se", "Se", "Ge", "Ge", "Se", "Se", "Ge", "Ge", "Se", "Se", "Ge", "Ge", "Se", "Se", "Ge", "Ge", "Se", "Se", "Ag", "Ag", "Ag", "Ag", "Ag", "Ag", "Ag", "Ag", "Ag", "Ag", "Ag", "Ag", "Ag", "Ag", "Ag", "Ag", "Ag", "Ag", "Ag", "Ag", "Ag", "Ag", "Ag", "Ag", "Ag", "Ag", "Ag", "Ag", "Ag", "Ag", "Ag", "Ag", "Ag", "Ag", "Ag", "Ag", "Ag", "Ag", "Ag", "Ag", "Ag", "Ag", "Ag", "Ag", "Ag", "Ag", "Ag", "Ag"], "positions_A": [[-10.778, 14.133, 16.667], [-8.926, 16.54, 19.431], [-10.819, 14.889, 19.133], [-8.922, 17.128, 16.914], [-6.986, 9.781, 16.684], [-5.084, 12.062, 19.442], [-6.96, 10.347, 19.224], [-5.074, 12.655, 16.918], [-7.08, 14.191, 16.688], [-5.179, 16.552, 19.482], [-7.064, 14.83, 19.204], [-5.17, 17.046, 16.979], [-3.191, 5.027, 16.6], [-1.341, 7.385, 19.336], [-3.224, 5.722, 19.089], [-1.351, 8.014, 16.815], [-3.229, 9.767, 16.658], [-1.316, 12.06, 19.382], [-3.189, 10.37, 19.173], [-1.335, 12.696, 16.875], [0.061, -0.016, 14.056], [1.944, 2.284, 14.124], [-0.892, 2.658, 14.105], [-3.724, 3.018, 14.072], [0.979, 4.989, 14.066], [-1.85, 5.344, 14.093], [-4.624, 5.743, 14.107], [-7.455, 6.098, 14.135], [-2.755, 8.042, 14.056], [-5.592, 8.41, 14.054], [-8.429, 8.793, 14.058], [-6.549, 11.097, 14.158], [-7.851, 12.212, 11.737], [-9.735, 9.898, 11.737], [-1.256, 1.028, 11.737], [-0.314, 6.042, 11.737], [0.628, 3.342, 11.737], [-2.198, 3.728, 11.737], [-5.024, 4.114, 11.737], [-4.082, 9.127, 11.737], [-3.14, 6.428, 11.737], [-5.966, 6.813, 11.737], [-8.793, 7.199, 11.737], [-6.909, 9.513, 11.737], [-8.165, 10.541, 9.373], [-10.049, 8.227, 9.373], [2.198, 3.985, 9.373], [-0.628, 4.371, 9.373], [0.314, 1.671, 9.373], [-2.512, 2.057, 9.373], [-1.57, 7.07, 9.373], [-4.396, 7.456, 9.373], [-3.454, 4.756, 9.373], [-6.28, 5.142, 9.373], [-5.338, 10.156, 9.373], [-7.223, 7.842, 9.373], [-8.479, 8.87, 7.0], [-6.594, 11.184, 7.0], [1.884, 2.314, 7.0], [-0.942, 2.7, 7.0], [0.0, 0.0, 7.0], [0.942, 5.014, 7.0], [-1.884, 5.399, 7.0], [-4.71, 5.785, 7.0], [-3.768, 3.085, 7.0], [-2.826, 8.099, 7.0], [-5.652, 8.484, 7.0], [-7.537, 6.17, 7.0]]}, "structure_after_dft": {"cell_A": [[3.768, 4.628, 0.0], [-11.305, 9.256, 0.0], [0.0, 0.0, 26.482]], "symbols": ["Ge", "Ge", "Se", "Se", "Ge", "Ge", "Se", "Se", "Ge", "Ge", "Se", "Se", "Ge", "Ge", "Se", "Se", "Ge", "Ge", "Se", "Se", "Ag", "Ag", "Ag", "Ag", "Ag", "Ag", "Ag", "Ag", "Ag", "Ag", "Ag", "Ag", "Ag", "Ag", "Ag", "Ag", "Ag", "Ag", "Ag", "Ag", "Ag", "Ag", "Ag", "Ag", "Ag", "Ag", "Ag", "Ag", "Ag", "Ag", "Ag", "Ag", "Ag", "Ag", "Ag", "Ag", "Ag", "Ag", "Ag", "Ag", "Ag", "Ag", "Ag", "Ag", "Ag", "Ag", "Ag", "Ag"], "positions_A": [[-10.759, 14.162, 16.666], [-8.907, 16.558, 19.418], [-10.803, 14.899, 19.168], [-8.902, 17.127, 16.881], [-6.973, 9.786, 16.672], [-5.082, 12.063, 19.426], [-6.95, 10.341, 19.26], [-5.075, 12.633, 16.882], [-7.07, 14.208, 16.685], [-5.159, 16.556, 19.472], [-7.049, 14.836, 19.233], [-5.153, 17.037, 16.951], [-3.189, 5.049, 16.604], [-1.336, 7.389, 19.346], [-3.215, 5.716, 19.136], [-1.339, 7.989, 16.804], [-3.222, 9.761, 16.636], [-1.314, 12.058, 19.391], [-3.191, 10.372, 19.19], [-1.321, 12.662, 16.861], [0.069, -0.027, 14.02], [1.951, 2.291, 14.078], [-0.889, 2.666, 14.06], [-3.723, 3.026, 14.032], [0.983, 4.981, 14.027], [-1.848, 5.347, 14.041], [-4.628, 5.743, 14.046], [-7.459, 6.099, 14.075], [-2.757, 8.054, 14.023], [-5.586, 8.424, 14.032], [-8.425, 8.798, 14.034], [-6.547, 11.097, 14.092], [-7.851, 12.212, 11.715], [-9.735, 9.898, 11.715], [-1.256, 1.028, 11.715], [-0.314, 6.042, 11.715], [0.628, 3.342, 11.715], [-2.198, 3.728, 11.715], [-5.024, 4.114, 11.715], [-4.082, 9.127, 11.715], [-3.14, 6.428, 11.715], [-5.966, 6.813, 11.715], [-8.793, 7.199, 11.715], [-6.909, 9.513, 11.715], [-8.165, 10.541, 9.394], [-10.049, 8.227, 9.394], [2.198, 3.985, 9.394], [-0.628, 4.371, 9.394], [0.314, 1.671, 9.394], [-2.512, 2.057, 9.394], [-1.57, 7.07, 9.394], [-4.396, 7.456, 9.394], [-3.454, 4.756, 9.394], [-6.28, 5.142, 9.394], [-5.338, 10.156, 9.394], [-7.223, 7.842, 9.394], [-8.479, 8.87, 7.054], [-6.594, 11.184, 7.054], [1.884, 2.314, 7.054], [-0.942, 2.7, 7.054], [0.0, 0.0, 7.054], [0.942, 5.014, 7.054], [-1.884, 5.399, 7.054], [-4.71, 5.785, 7.054], [-3.768, 3.085, 7.054], [-2.826, 8.099, 7.054], [-5.652, 8.484, 7.054], [-7.537, 6.17, 7.054]]}}, {"contact_thickness": "5 planes", "contact_strains": [0.0353, -0.0245], "area_A2": 87.2, "weight": 0.5, "values": {"electron_barrier_eV": 0.833, "hole_barrier_eV": 1.038, "work_function_of_slab_underside_eV": 4.466, "vacuum_level_change_on_adding_sheet_eV": -0.137, "rigid_work_of_separation_J_per_m2": 0.907, "spacing_between_outer_planes_A": 2.715}, "largest_force_eV_per_A": 0.008, "structure_from_learned_potential": {"cell_A": [[3.768, 4.628, 0.0], [-11.305, 9.256, 0.0], [0.0, 0.0, 28.867]], "symbols": ["Ge", "Ge", "Se", "Se", "Ge", "Ge", "Se", "Se", "Ge", "Ge", "Se", "Se", "Ge", "Ge", "Se", "Se", "Ge", "Ge", "Se", "Se", "Ag", "Ag", "Ag", "Ag", "Ag", "Ag", "Ag", "Ag", "Ag", "Ag", "Ag", "Ag", "Ag", "Ag", "Ag", "Ag", "Ag", "Ag", "Ag", "Ag", "Ag", "Ag", "Ag", "Ag", "Ag", "Ag", "Ag", "Ag", "Ag", "Ag", "Ag", "Ag", "Ag", "Ag", "Ag", "Ag", "Ag", "Ag", "Ag", "Ag", "Ag", "Ag", "Ag", "Ag", "Ag", "Ag", "Ag", "Ag", "Ag", "Ag", "Ag", "Ag", "Ag", "Ag", "Ag", "Ag", "Ag", "Ag", "Ag", "Ag"], "positions_A": [[-15.5, 19.924, 19.048], [-13.651, 22.337, 21.806], [-15.544, 20.685, 21.514], [-13.649, 22.923, 19.289], [-11.722, 15.556, 19.07], [-9.818, 17.835, 21.836], [-11.695, 16.12, 21.614], [-9.805, 18.426, 19.31], [-11.807, 19.965, 19.074], [-9.91, 22.329, 21.867], [-11.798, 20.614, 21.584], [-9.9, 22.826, 19.363], [-7.929, 10.814, 18.979], [-6.076, 13.171, 21.715], [-7.956, 11.502, 21.472], [-6.086, 13.797, 19.194], [-7.967, 15.548, 19.044], [-6.049, 17.838, 21.771], [-7.922, 16.146, 21.564], [-6.071, 18.473, 19.263], [0.069, -0.054, 16.437], [1.97, 2.274, 16.487], [-0.863, 2.63, 16.516], [-3.726, 2.999, 16.543], [1.001, 4.94, 16.443], [-1.836, 5.326, 16.442], [-4.648, 5.772, 16.442], [-7.499, 6.147, 16.449], [-2.767, 8.072, 16.507], [-5.604, 8.442, 16.486], [-8.436, 8.803, 16.452], [-6.561, 11.129, 16.467], [-7.851, 12.212, 14.116], [-9.735, 9.898, 14.116], [-1.256, 1.028, 14.116], [-0.314, 6.042, 14.116], [0.628, 3.342, 14.116], [-2.198, 3.728, 14.116], [-5.024, 4.114, 14.116], [-4.082, 9.127, 14.116], [-3.14, 6.428, 14.116], [-5.966, 6.813, 14.116], [-8.793, 7.199, 14.116], [-6.909, 9.513, 14.116], [-8.165, 10.541, 11.747], [-10.049, 8.227, 11.747], [2.198, 3.985, 11.747], [-0.628, 4.371, 11.747], [0.314, 1.671, 11.747], [-2.512, 2.057, 11.747], [-1.57, 7.07, 11.747], [-4.396, 7.456, 11.747], [-3.454, 4.756, 11.747], [-6.28, 5.142, 11.747], [-5.338, 10.156, 11.747], [-7.223, 7.842, 11.747], [-8.479, 8.87, 9.374], [-6.594, 11.184, 9.374], [1.884, 2.314, 9.374], [-0.942, 2.7, 9.374], [0.0, 0.0, 9.374], [0.942, 5.014, 9.374], [-1.884, 5.399, 9.374], [-4.71, 5.785, 9.374], [-3.768, 3.085, 9.374], [-2.826, 8.099, 9.374], [-5.652, 8.484, 9.374], [-7.537, 6.17, 9.374], [-8.793, 7.199, 7.0], [-6.909, 9.513, 7.0], [-9.735, 9.898, 7.0], [-1.256, 1.028, 7.0], [-7.851, 12.212, 7.0], [0.628, 3.342, 7.0], [-2.198, 3.728, 7.0], [-5.024, 4.114, 7.0], [-0.314, 6.042, 7.0], [-3.14, 6.428, 7.0], [-5.966, 6.813, 7.0], [-4.082, 9.127, 7.0]]}, "structure_after_dft": {"cell_A": [[3.768, 4.628, 0.0], [-11.305, 9.256, 0.0], [0.0, 0.0, 28.867]], "symbols": ["Ge", "Ge", "Se", "Se", "Ge", "Ge", "Se", "Se", "Ge", "Ge", "Se", "Se", "Ge", "Ge", "Se", "Se", "Ge", "Ge", "Se", "Se", "Ag", "Ag", "Ag", "Ag", "Ag", "Ag", "Ag", "Ag", "Ag", "Ag", "Ag", "Ag", "Ag", "Ag", "Ag", "Ag", "Ag", "Ag", "Ag", "Ag", "Ag", "Ag", "Ag", "Ag", "Ag", "Ag", "Ag", "Ag", "Ag", "Ag", "Ag", "Ag", "Ag", "Ag", "Ag", "Ag", "Ag", "Ag", "Ag", "Ag", "Ag", "Ag", "Ag", "Ag", "Ag", "Ag", "Ag", "Ag", "Ag", "Ag", "Ag", "Ag", "Ag", "Ag", "Ag", "Ag", "Ag", "Ag", "Ag", "Ag"], "positions_A": [[-15.489, 19.936, 19.026], [-13.641, 22.337, 21.778], [-15.539, 20.679, 21.519], [-13.635, 22.91, 19.244], [-11.704, 15.578, 19.038], [-9.811, 17.845, 21.783], [-11.683, 16.121, 21.626], [-9.803, 18.42, 19.241], [-11.802, 19.988, 19.047], [-9.891, 22.334, 21.839], [-11.786, 20.612, 21.59], [-9.883, 22.814, 19.321], [-7.925, 10.828, 18.961], [-6.072, 13.169, 21.702], [-7.953, 11.494, 21.495], [-6.074, 13.771, 19.167], [-7.955, 15.544, 18.997], [-6.044, 17.835, 21.743], [-7.926, 16.152, 21.548], [-6.053, 18.449, 19.217], [0.072, -0.05, 16.389], [1.967, 2.271, 16.411], [-0.866, 2.627, 16.44], [-3.72, 3.001, 16.459], [1.008, 4.949, 16.394], [-1.832, 5.327, 16.395], [-4.643, 5.756, 16.383], [-7.494, 6.136, 16.393], [-2.758, 8.074, 16.444], [-5.599, 8.448, 16.424], [-8.431, 8.809, 16.397], [-6.555, 11.133, 16.408], [-7.851, 12.212, 14.085], [-9.735, 9.898, 14.085], [-1.256, 1.028, 14.085], [-0.314, 6.042, 14.085], [0.628, 3.342, 14.085], [-2.198, 3.728, 14.085], [-5.024, 4.114, 14.085], [-4.082, 9.127, 14.085], [-3.14, 6.428, 14.085], [-5.966, 6.813, 14.085], [-8.793, 7.199, 14.085], [-6.909, 9.513, 14.085], [-8.165, 10.541, 11.751], [-10.049, 8.227, 11.751], [2.198, 3.985, 11.751], [-0.628, 4.371, 11.751], [0.314, 1.671, 11.751], [-2.512, 2.057, 11.751], [-1.57, 7.07, 11.751], [-4.396, 7.456, 11.751], [-3.454, 4.756, 11.751], [-6.28, 5.142, 11.751], [-5.338, 10.156, 11.751], [-7.223, 7.842, 11.751], [-8.479, 8.87, 9.42], [-6.594, 11.184, 9.42], [1.884, 2.314, 9.42], [-0.942, 2.7, 9.42], [0.0, 0.0, 9.42], [0.942, 5.014, 9.42], [-1.884, 5.399, 9.42], [-4.71, 5.785, 9.42], [-3.768, 3.085, 9.42], [-2.826, 8.099, 9.42], [-5.652, 8.484, 9.42], [-7.537, 6.17, 9.42], [-8.793, 7.199, 7.089], [-6.909, 9.513, 7.089], [-9.735, 9.898, 7.089], [-1.256, 1.028, 7.089], [-7.851, 12.212, 7.089], [0.628, 3.342, 7.089], [-2.198, 3.728, 7.089], [-5.024, 4.114, 7.089], [-0.314, 6.042, 7.089], [-3.14, 6.428, 7.089], [-5.966, 6.813, 7.089], [-4.082, 9.127, 7.089]]}}], "notes_on_the_results": {"known_limit": "For monolayer GeSe on Ag(111), the barriers depend on where in the sheet its HSE06 edges are lined up. If r²SCAN+rVV10's potential is read at the face that is away from the contact, in place of the innermost atoms, the electron barrier is about 0.14 eV higher, and the hole barrier as much lower, which is 7% of the sheet's gap. Which reading is the better is untested here, so that is an uncertainty, and not a correction. Both come from the same runs of our DFT code, and differ because the contact doesn't shift the potential evenly through the sheet.", "notes": ["some of the sheet's atoms lie about a bond's length from the contact's, so mixed states may lie in its gap"]}, "run_times": ["starting structure from the learned potential PET-MAD, 2 runs (68 to 80 atoms): 35 to 114 s each on 16 vCPUs (AMD EPYC).", "r²SCAN+rVV10 relaxation in our DFT code, 2 runs (68 to 80 atoms): 426 to 1,174 s each on 16 vCPUs (AMD EPYC).", "r²SCAN+rVV10 single point in our DFT code, 2 runs (68 to 80 atoms): 157 to 260 s each on 60 vCPUs (AMD EPYC).", "r²SCAN+rVV10 single points on the whole and its two parts in our DFT code, 2 runs (68 to 80 atoms): 208 to 271 s each on 16 vCPUs (AMD EPYC)."]}